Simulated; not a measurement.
{"formula": "NiAl2Cl8", "space_group": "C2/c", "property": "phonon spectrum", "method": {"name": "harmonic phonons by finite displacements in r²SCAN+U+rVV10", "program": "The DFT code for the forces and phonopy 4.13 for the interpolation, with our own scripts for the force constants and sums", "known_error": "In our tests of r²SCAN on magnetic insulators, mostly with a U, the highest optical frequency at Γ, without any longitudinal shift, was typically 1% from the measured one and at worst 35% (17 crystals), and the entropy, which lacks the spins' part, up to 22% too low (4)."}, "notes": ["The force constants are from frozen waves at 6 distinct wavevectors, on a superlattice that is at least 14 Å across.", "The LO–TO splitting is from Born charges and ε∞ found by perturbation theory with PBEsol+U, on the crystal as relaxed in PBEsol+U, with a U of 6.2 eV on Ni, so the longitudinal modes and the highest frequency are less sure than the rest.", "The optical frequencies at Γ are without the shift of the longitudinal modes.", "The sums over the modes are given whether or not the crystal survives to each temperature, and leave out anharmonicity, thermal expansion and the spins' part.", "An instability between the calculated wavevectors could be missed, as could a weak one to a uniform strain.", "The Debye temperature is that of a Debye spectrum with the same mean frequency, and can lie far from the usual one, which rests on the sound waves.", "The dispersion's lines are in the reciprocal axes of the conventional cell, and run from Γ up to the wave that doubles the primitive cell. A point with * is interpolated, which is least sure for the lowest branches, and can make a real mode imaginary. At ζ = 0 the longitudinal modes have their shift for that direction.", "Wavevectors q are in the reciprocal axes of the conventional cell.", "The remaining notes are on the crystal's structure and ground state.", "In our tests on five chlorides and bromides, the gap in r²SCAN with a U was up to 1.5 eV too narrow.", "r²SCAN+U+rVV10 can choose the wrong magnetic order, or give one to a crystal that really has none."], "caution": "The crystal's structure or ground state is in some doubt; see the notes after the results.", "structure": {"cell": {"a": 16.759, "b": 7.471, "c": 11.476, "beta": 131.48}, "sites": [["Ni", "4e", 0, -0.0048, 0.25], ["Al", "8f", 0.0874, 0.251, 0.5342], ["Cl", "8f", 0.0721, 0.2248, 0.1924], ["Cl", "8f", 0.0861, 0.2424, 0.7218], ["Cl", "8f", 0.1561, 0.0112, 0.5229], ["Cl", "8f", 0.1628, 0.4877, 0.5546]], "relaxed_in": "r²SCAN+U+rVV10 (U = 2.4 eV on Ni)", "starting_structure": "a calculated one from the Materials Project"}, "values": {"has_imaginary_modes": false, "highest_frequency_cm-1": 576, "optical_frequencies_at_gamma_cm-1": [56, 63, 64, 67, 70, 73, 84, 84, 85, 87, 92, 92, 97, 103, 103, 105, 109, 116, 118, 123, 128, 129, 134, 142, 147, 148, 151, 155, 157, 159, 161, 171, 177, 179, 186, 192, 197, 201, 206, 224, 224, 228, 238, 242, 245, 249, 255, 344, 345, 348, 352, 439, 446, 447, 449, 470, 473, 474, 500, 542, 546, 547, 549], "highest_longitudinal_frequency_at_gamma_cm-1": 576, "frequencies_at_zone_boundary_cm-1": {"q = (1, 0, 0)": [23, 37, 52, 52, 58, 62, 63, 65, 79, 82, 84, 88, 88, 89, 91, 96, 98, 100, 101, 109, 116, 121, 121, 123, 134, 135, 140, 145, 151, 152, 153, 157, 160, 162, 170, 178, 183, 187, 192, 194, 201, 203, 223, 225, 228, 237, 249, 249, 254, 255, 344, 346, 348, 352, 443, 443, 444, 460, 467, 468, 476, 519, 544, 547, 547, 554], "q = (1/2, 1/2, 0)": [30, 41, 46, 47, 53, 64, 65, 70, 74, 76, 80, 84, 85, 89, 94, 94, 97, 98, 108, 114, 116, 122, 125, 127, 133, 136, 140, 147, 149, 149, 152, 157, 160, 164, 173, 179, 182, 183, 192, 194, 200, 212, 220, 226, 230, 233, 244, 245, 254, 257, 343, 347, 348, 351, 437, 443, 450, 455, 466, 469, 481, 497, 543, 551, 551, 569], "q = (0, 0, 1/2)": [35, 35, 39, 39, 64, 64, 65, 65, 78, 78, 83, 83, 89, 89, 96, 96, 101, 101, 105, 105, 122, 122, 126, 126, 134, 134, 137, 137, 151, 151, 152, 152, 165, 165, 176, 176, 184, 184, 193, 193, 200, 200, 227, 227, 232, 232, 251, 251, 253, 253, 344, 344, 350, 350, 443, 443, 449, 449, 474, 474, 500, 500, 545, 545, 549, 549], "q = (1, 0, 1/2)": [36, 36, 37, 37, 64, 64, 68, 68, 76, 76, 87, 87, 88, 88, 95, 95, 98, 98, 105, 105, 120, 120, 127, 127, 131, 131, 136, 136, 153, 153, 154, 154, 166, 166, 176, 176, 183, 183, 194, 194, 200, 200, 230, 230, 233, 233, 244, 244, 252, 252, 345, 345, 350, 350, 444, 444, 451, 451, 471, 471, 498, 498, 544, 544, 553, 553], "q = (1/2, 1/2, 1/2)": [36, 40, 46, 48, 55, 61, 63, 68, 73, 73, 82, 84, 85, 87, 94, 95, 96, 99, 109, 111, 121, 126, 128, 129, 134, 134, 140, 142, 148, 149, 151, 154, 164, 165, 175, 175, 183, 186, 193, 195, 200, 201, 223, 223, 236, 236, 247, 247, 251, 253, 343, 344, 350, 351, 439, 442, 449, 452, 474, 476, 483, 485, 542, 548, 556, 568]}, "dispersion_cm-1": {"(ζ, 0, 0)": {"ζ = 0": [0, 0, 0, 56, 63, 64, 67, 70, 73, 84, 84, 85, 87, 92, 92, 97, 103, 103, 105, 109, 117, 118, 123, 128, 129, 134, 142, 148, 149, 151, 155, 157, 159, 161, 171, 177, 179, 186, 192, 197, 201, 206, 225, 225, 227, 238, 245, 249, 249, 255, 344, 345, 348, 352, 439, 446, 449, 461, 471, 473, 474, 500, 542, 547, 549, 555], "ζ = 1/2*": [16, 25, 34, 57, 60, 63, 66, 67, 75, 83, 84, 86, 87, 88, 95, 97, 99, 102, 103, 107, 118, 119, 121, 126, 133, 134, 141, 147, 151, 151, 155, 157, 158, 162, 170, 178, 181, 187, 192, 195, 201, 204, 223, 225, 228, 237, 247, 248, 251, 255, 344, 346, 348, 352, 441, 444, 447, 461, 469, 470, 475, 510, 544, 546, 548, 555], "ζ = 1": [23, 37, 52, 52, 58, 62, 63, 65, 79, 82, 84, 88, 88, 89, 91, 96, 98, 100, 101, 109, 116, 121, 121, 123, 134, 135, 140, 145, 151, 152, 153, 157, 160, 162, 170, 178, 183, 187, 192, 194, 201, 203, 223, 225, 228, 237, 249, 249, 254, 255, 344, 346, 348, 352, 443, 443, 444, 460, 467, 468, 476, 519, 544, 547, 547, 554]}, "(0, ζ, 0)": {"ζ = 0": [0, 0, 0, 56, 63, 64, 67, 70, 73, 84, 84, 85, 87, 92, 92, 97, 103, 103, 105, 109, 116, 118, 123, 128, 129, 135, 142, 147, 148, 151, 155, 157, 160, 161, 171, 177, 180, 186, 192, 197, 201, 206, 224, 227, 228, 238, 242, 245, 255, 258, 344, 346, 348, 352, 439, 446, 447, 455, 470, 473, 474, 500, 542, 546, 549, 576], "ζ = 1/2*": [34, 41, 41, 52, 53, 61, 68, 69, 74, 79, 79, 82, 86, 88, 95, 95, 95, 97, 106, 113, 118, 120, 126, 127, 132, 136, 141, 146, 148, 150, 153, 157, 160, 164, 173, 180, 182, 183, 192, 194, 200, 212, 220, 226, 231, 233, 244, 245, 254, 257, 344, 347, 347, 351, 436, 442, 451, 454, 467, 469, 479, 498, 544, 546, 554, 571], "ζ = 1": [23, 37, 52, 52, 58, 62, 63, 65, 79, 82, 84, 88, 88, 89, 91, 96, 98, 100, 101, 109, 116, 121, 121, 123, 134, 135, 140, 145, 151, 152, 153, 157, 160, 162, 170, 178, 183, 187, 192, 194, 201, 203, 223, 225, 228, 237, 249, 249, 254, 255, 344, 346, 348, 352, 443, 443, 444, 460, 467, 468, 476, 519, 544, 547, 547, 554]}, "(0, 0, ζ)": {"ζ = 0": [0, 0, 0, 56, 63, 64, 67, 70, 73, 84, 84, 85, 87, 92, 92, 97, 103, 103, 105, 112, 116, 118, 123, 128, 129, 134, 142, 148, 148, 151, 155, 159, 161, 161, 171, 177, 179, 186, 192, 197, 201, 206, 225, 227, 227, 238, 245, 249, 255, 256, 344, 345, 348, 352, 439, 446, 449, 449, 473, 474, 500, 503, 542, 547, 549, 551], "ζ = 1/4*": [18, 20, 35, 51, 52, 64, 65, 73, 78, 81, 84, 85, 87, 89, 94, 98, 100, 102, 104, 110, 119, 121, 123, 127, 131, 133, 139, 146, 148, 150, 153, 156, 163, 164, 173, 176, 182, 186, 191, 196, 199, 204, 226, 227, 229, 236, 247, 250, 253, 256, 343, 347, 347, 352, 440, 446, 449, 449, 474, 474, 500, 502, 543, 547, 548, 550], "ζ = 1/2": [35, 35, 39, 39, 64, 64, 65, 65, 78, 78, 83, 83, 89, 89, 96, 96, 101, 101, 105, 105, 122, 122, 126, 126, 134, 134, 137, 137, 151, 151, 152, 152, 165, 165, 176, 176, 184, 184, 193, 193, 200, 200, 227, 227, 232, 232, 251, 251, 253, 253, 344, 344, 350, 350, 443, 443, 449, 449, 474, 474, 500, 500, 545, 545, 549, 549]}}, "density_of_states": {"bin_width_cm-1": 40, "percent_of_modes": [3, 12, 17, 17, 13, 8, 6, 0, 6, 0, 1, 9, 2, 5, 1]}, "mean_frequency_cm-1": 215, "mean_frequency_by_element_cm-1": {"Ni": 163, "Al": 361, "Cl": 186}, "debye_temperature_of_the_mean_frequency_K": 413, "widest_gap_cm-1": 85, "branch_groups": [{"branches": 42, "range_cm-1": [0, 212], "kinetic_energy_percent": {"Cl": 81}}, {"branches": 8, "range_cm-1": [220, 258], "kinetic_energy_percent": {"Cl": 73, "Ni": 24}}, {"branches": 4, "range_cm-1": [343, 352], "kinetic_energy_percent": {"Cl": 99}}, {"branches": 8, "range_cm-1": [436, 519], "kinetic_energy_percent": {"Al": 62, "Cl": 37}}, {"branches": 4, "range_cm-1": [542, 576], "kinetic_energy_percent": {"Al": 66, "Cl": 34}}], "zero_point_energy_meV_per_atom": 40.0, "vibrational_free_energy_meV_per_atom": {"50 K": 39, "100 K": 35, "200 K": 17, "298 K": -12, "600 K": -139, "1000 K": -367}, "vibrational_entropy_J_per_K_mol_atoms": {"50 K": 4.2, "100 K": 11.6, "200 K": 23.4, "298 K": 31.8, "600 K": 48.2, "1000 K": 60.7}, "isochoric_heat_capacity_J_per_K_mol_atoms": {"50 K": 7.3, "100 K": 14.0, "200 K": 19.9, "298 K": 22.2, "600 K": 24.2, "1000 K": 24.7}, "isochoric_specific_heat_at_298_K_J_per_g_K": 0.616, "mean_on_site_force_constant_N_per_m": {"Ni": 112, "Al": 261, "Cl": 105}, "rms_displacement_along_one_axis_at_298_K_Å": {"Ni": 0.139, "Al": 0.142, "Cl": 0.16}, "rms_displacement_along_one_axis_at_0_K_Å": {"Ni": 0.051, "Al": 0.057, "Cl": 0.064}, "rms_displacement_by_axis_at_298_K_Å": {"Ni": {"a": 0.139, "b": 0.151, "c": 0.112}, "Al": {"a": 0.14, "b": 0.151, "c": 0.118}, "Cl": {"a": 0.16, "b": 0.169, "c": 0.141}}}, "ground_state": {"method": "r²SCAN+U+rVV10", "program": "dft", "energy_above_hull_meV_per_atom": 33, "magnetic_order": "antiferromagnetic", "kind_of_order_is_decided_in_this_method": false}, "notes_on_the_results": {"notes": ["The zone's boundary is listed only where a wave doubles the cell. The softest mode there has 72% of its kinetic energy on Cl, 15% on Ni and 14% on Al, and moves the atoms mostly along b.", "The forces are those of its calculated antiferromagnetic order at 0 K.", "The remaining notes are on the crystal's structure and ground state.", "Learned potentials relaxed some other structures of this formula and put them higher, and DFT didn't calculate them, so one may still be lower.", "The magnetic order is undecided, since the lowest states are too close to rank with confidence."]}, "run_times": {"this_property": ["r²SCAN+U+rVV10 single point, 152 runs (spin-polarised): from 18 s (22 atoms, 32 k-points) to 62 s (44 atoms, 16 k-points) on 16 vCPUs, summing to 92 min.", "PBEsol+U single point (22 atoms, 18 k-points, spin-polarised): 25 s on 4 vCPUs (AMD EPYC).", "PBEsol+U relaxation, 3 runs (22 atoms, spin-polarised): from 12 s (18 k-points, 2 steps) to 34 s (18 k-points, 9 steps) on 16 vCPUs (AMD EPYC), summing to 77 s.", "PBEsol+U single point with band energies, 2 runs (22 atoms, 72 k-points, spin-polarised): 39 s (bands at 33 k-points) and 43 s (bands at 47 k-points) on 16 vCPUs (AMD EPYC).", "PBEsol+U DFPT permittivity and Born charges with their ground state (22 atoms, 24 k-points, further k-points of its own for the field's response, spin-polarised): 86 s on 16 vCPUs (AMD EPYC).", "phonopy, phonon spectrum and thermal properties from given force constants (22 atoms): 8 s on 4 vCPUs (AMD EPYC).", "phonopy, phonon density of states from given force constants (22 atoms): 3 s on 4 vCPUs (AMD EPYC).", "phonopy, phonon dispersion from given force constants (22 atoms): 2 s on 4 vCPUs (AMD EPYC).", "Together these used 26 vCPU-hours."]}}